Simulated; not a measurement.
{"formula": "Fe2P2O7", "space_group": "C2/m", "property": "refractive index and optical absorption", "method": {"name": "r²SCAN+U by independent particles, moved to HSE06's gap, without excitons, local fields, phonons or spin–orbit coupling", "program": "dft", "known_error": "We have no test on magnets, and in our tests on 54 other crystals with direct gaps over 1.2 eV, it missed the refractive index measured below the gap by 3% on average."}, "notes": ["In a magnet one shift for all transitions is crude, and those within an ion's own shell, which colour many such crystals, are missing.", "The onsets share the error of HSE06's gap. In our tests on 44 magnetic insulators of 3d metals, HSE06 missed the measured gap, mostly an edge of absorption, by 0.7 eV on average, and was usually too wide.", "The remaining notes are on the crystal's structure and ground state.", "In our tests on oxides, the gap in r²SCAN with a U missed measured ones by 0.5 eV on average, and was about as often too wide as too narrow.", "r²SCAN+U can choose the wrong magnetic order, or give one to a crystal that really has none."], "structure": {"cell": {"a": 8.571, "b": 7.539, "c": 7.37, "beta": 123.47}, "sites": [["Fe", "4g", 0, 0.2135, 0], ["P", "4i", 0.1592, 0, 0.7491], ["O", "2c", 0, 0, 0.5], ["O", "4i", 0.0601, 0, 0.8708], ["O", "8j", 0.2314, 0.3309, 0.2082]], "relaxed_in": "r²SCAN+U (U = 2.5 eV on Fe)", "starting_structure": "a calculated one from the Alexandria database"}, "values": {"refractive_index_at_long_wavelengths": 1.5, "electronic_permittivity": 2.24, "refractive_index_at_589_nm": 1.51, "refractive_index_at_589_nm_by_polarisation": {"at 11° from c": 1.49, "at 23° from a": 1.52, "at 5° from b": 1.53}, "birefringence_at_long_wavelengths": 0.031, "birefringence_at_589_nm": 0.035, "abbe_number": 47, "onset_of_direct_absorption_at_1_per_μm_eV": 3.95, "onset_above_band_gap_eV": 0.19, "onset_of_direct_absorption_at_10_per_μm_eV": 6.32, "direct_absorption_at_589_nm_per_μm": 0, "efficiency_of_an_ideal_solar_cell_0.5_μm_thick_by_direct_absorption_percent": 0.1}, "ground_state": {"method": "r²SCAN+U", "program": "dft", "energy_above_hull_meV_per_atom": 84, "magnetic_order": "antiferromagnetic"}, "notes_on_the_results": {"notes": ["Every transition is moved up by 0.64 eV, which makes the least direct gap 3.78 eV, as in HSE06. That is also its band gap, to within 0.02 eV.", "The transition across r²SCAN+U's least direct gap is weak: its Kane energy 2|p|²/m is 0.02 eV, as a mean over polarisations. No transition at that point up to 3.0 eV higher has a mean Kane energy of 1 eV.", "Some polarisation reaches 1 per μm at 3.88 eV, and each has done so by 5.37 eV. But they don't all reach it at once until 5.85 eV.", "Up to 11 eV, the mean ε₂, smoothed by 0.1 eV, has a peak of 0.95 at 7.4 eV.", "The remaining notes are on the crystal's structure and ground state.", "The crystal lies 84 meV per atom above another structure of this formula, a measured one (COD 4000291) in space group P2_1/c."]}, "run_times": {"this_property": ["HSE06 single point with band energies (22 atoms, 18 k-points, bands at 6 k-points, spin-polarised): 48 s on 16 vCPUs (Intel Xeon).", "r²SCAN+U single point with independent-particle optics (22 atoms, 126 k-points, 183 bands, k·p interpolation between the k-points, spin-polarised): 2.0 min on 16 vCPUs (AMD EPYC).", "r²SCAN+U single point with independent-particle optics (22 atoms, 126 k-points, 1 k-point for the optics, 59 empty bands, spin-polarised): 1.7 min on 16 vCPUs (AMD EPYC).", "Together these used 73 vCPU-minutes."]}}